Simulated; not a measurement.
{"formula": "BaGa4Se7", "space_group": "Pc", "property": "relaxed structure and ground state", "method": {"name": "r²SCAN", "program": "ABINIT 10.8.3", "in_general": "The crystal is relaxed with density functional theory in ABINIT, a plane-wave PAW code, using r²SCAN, a meta-GGA functional, with spin. DFT starts from a learned potential's guess (PET-MAD or PET-OMat) where that lies near the starting structure, and from the starting structure too where the guess goes far. A few collinear magnetic orders are tried wherever a moment survives, and the relaxation keeps the starting symmetry unless such an order lowers it. All this is at 0 K, for perfectly ordered crystals, without zero-point energy, spin–orbit coupling, a Hubbard U or long-range dispersion forces. ABINIT's PAW files are the JTH set, which was made with PBE."}, "structure": {"cell": {"a": 7.688, "b": 6.584, "c": 14.867, "beta": 120.92}, "sites": [["Ba", "2a", 0, 0.1383, 0], ["Ga", "2a", 0.074, 0.3506, 0.3189], ["Ga", "2a", 0.33, 0.1289, 0.8234], ["Ga", "2a", 0.5555, 0.3431, 0.3045], ["Ga", "2a", 0.5651, 0.4814, 0.045], ["Se", "2a", 0.2369, 0.404, 0.5023], ["Se", "2a", 0.2374, 0.4713, 0.7383], ["Se", "2a", 0.4661, 0.0177, 0.2251], ["Se", "2a", 0.5624, 0.1285, 0.0076], ["Se", "2a", 0.7459, 0.4702, 0.7388], ["Se", "2a", 0.7778, 0.3608, 0.4894], ["Se", "2a", 1.0011, -0.0039, 0.7705]], "relaxed_in": "r²SCAN", "starting_structure": "a measured one from the Crystallography Open Database", "before_relaxation": {"space_group": "Pc", "cell": {"a": 7.625, "b": 6.511, "c": 14.702, "beta": 121.24}, "sites": [["Ba", "2a", 0, 0.1465, 0], ["Ga", "2a", 0.0712, 0.3417, 0.3184], ["Ga", "2a", 0.3265, 0.1368, 0.8212], ["Ga", "2a", 0.5567, 0.3341, 0.3055], ["Ga", "2a", 0.5639, 0.4928, 0.0464], ["Se", "2a", 0.2354, 0.3901, 0.5042], ["Se", "2a", 0.2345, 0.4822, 0.7367], ["Se", "2a", 0.4666, 0.008, 0.2231], ["Se", "2a", 0.558, 0.1367, 0.0075], ["Se", "2a", 0.747, 0.4693, 0.7423], ["Se", "2a", 0.7815, 0.3494, 0.4932], ["Se", "2a", 0.9936, 0.0052, 0.7657]]}}, "values": {"volume_Å3_per_atom": 26.9, "density_g_per_cm3": 4.98, "formation_energy_eV_per_atom": -1.033, "band_gap_eV": 2.11, "least_direct_gap_eV": 2.11, "magnetic_order": "none"}, "measured": ["Measured at 93 K: a = 7.625 Å, b = 6.511 Å, c = 14.702 Å and β = 121.24° (Yao et al., Inorganic Chemistry, 2010; COD 4316718). The relaxed volume is 3.5% larger. In the measured cell, the relaxed fractional coordinates put every atom within 0.10 Å of its measured place."], "notes_on_the_results": {"notes": ["Relaxed BaGa₄Se₇: space group Pc, 24 atoms in the primitive cell, 26.90 Å³ per atom, 4.98 g/cm³", "Neighbours: Ba has 12 Se at 3.42 to 4.27 Å [BaSe₁₂ anticuboctahedron; 1 more Se at 5.03 Å]. Ga1, Ga2, Ga3 and Ga4 have 4 Se at 2.37 to 2.50 Å [GaSe₄ tetrahedron, angles 99 to 126°]. Se1, Se3 and Se7 have 2 Ga at 2.37 to 2.39 Å (100 to 102° apart) and 2 Ba (1 at 3.51 to 3.54 and 1 at 4.00 to 4.17 Å). Se2 and Se5 have 3 Ga at 2.44 to 2.50 Å and 1 Ba at 3.98 Å. Se4 has 2 Ga at 2.38 and 2.39 Å (100° apart) and 1 Ba at 3.42 Å. Se6 has 2 Ga at 2.38 and 2.41 Å (102° apart) and 2 Ba at 3.67 and 3.68 Å. The shortest Ga–Ga distance is 3.64 Å.", "Formation energy: −1.033 eV per atom, from bcc Ba (space group Im-3m), α-Ga (space group Cmce) and trigonal Se (space group P3_121).", "Magnetism: no moments survive from a start with parallel spins.", "Band gap (r²SCAN): 2.11 eV, direct, at Γ."]}, "run_times": {"this_calculation": ["The learned potential PET-MAD, first guess at the structure, which DFT may not use (24 atoms): 13 s on 4 vCPUs (AMD EPYC).", "ABINIT, r²SCAN single point, 2 runs (24 atoms): 10 min (8 k-points, spin-polarised, light settings) and 16 min (36 k-points) on 16 vCPUs (AMD EPYC).", "The learned potential PET-OMat, finite-difference Hessian to precondition DFT's relaxation (24 atoms): 15 s on 4 vCPUs (AMD EPYC).", "ABINIT, r²SCAN relaxation (24 atoms, 8 k-points, 4 steps): 33 min on 16 vCPUs (AMD EPYC).", "ABINIT, r²SCAN single point with band energies (24 atoms, 18 k-points, bands at 71 k-points): 23 min on 16 vCPUs (AMD EPYC).", "Together these used 22 vCPU-hours."]}}